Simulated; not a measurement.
{"formula": "Ca2YbSb2", "space_group": "P-3m1", "property": "band gap", "method": {"name": "HSE06, without phonons or spin–orbit coupling, but for the values that name the coupling", "program": "dft", "known_error": "In our tests on two compounds of divalent ytterbium, HSE06's gap without spin–orbit coupling was 0.3 and 0.85 eV narrower than the measured one."}, "notes": ["The change that spin–orbit coupling makes to the gap is from HSE06 made self-consistent with it.", "HSE06 puts ytterbium's filled 4f levels too high, so a gap that starts from them is too narrow, and far too narrow with the coupling.", "The remaining notes are on the crystal's structure and ground state.", "r²SCAN binds trivalent Yb too weakly, by about 0.6 eV for each Yb atom beyond its usual error, and divalent YbCl₂ by 0.4, in our tests against measurement.", "r²SCAN puts ytterbium's filled 4f states too high, so the real gap may be much wider than r²SCAN's."], "values": {"band_gap_eV": 1.04, "gap_type": "indirect", "valence_top_at": "Γ", "conduction_bottom_at": "M", "least_direct_gap_eV": 1.69, "least_direct_gap_at": "Γ", "band_gap_with_spin_orbit_eV": 0.93, "least_direct_gap_with_spin_orbit_eV": 1.36}, "structure": {"cell": {"a": 5.091, "c": 7.269}, "sites": [["Ca", "2d", "1/3", "2/3", 0.3362], ["Yb", "1a", 0, 0, 0], ["Sb", "2d", "1/3", "2/3", 0.7833]], "relaxed_in": "r²SCAN+rVV10", "starting_structure": "a guess, made by putting other elements into another crystal's structure, and relaxing or resizing it with learned potentials"}, "ground_state": {"method": "r²SCAN+rVV10", "program": "dft", "energy_above_hull_meV_per_atom": 87, "band_gap_eV": 0.12, "band_gap_with_spin_orbit_eV": 0.0, "magnetic_order": "none"}, "notes_on_the_results": {"notes": ["The remaining notes are on the crystal's structure and ground state.", "Spin–orbit coupling takes the ground state's density of states at the Fermi level from 0.00 to 4.69 per eV per atom."]}, "run_times": {"this_property": ["HSE06 single point with band energies (5 atoms, 108 k-points, bands at 2 k-points): 78 s on 16 vCPUs (Intel Xeon).", "HSE06+SOC single point with band energies (5 atoms, 108 k-points, bands at 1 k-point): 6.7 min on 16 vCPUs (Intel Xeon).", "Together these used 2.1 vCPU-hours."]}}